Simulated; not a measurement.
{"formula": "V2OF5", "space_group": "P1", "property": "dielectric response", "method": {"name": "r²SCAN+U (U = 1 eV on V) finite displacements for the vibrations and the Born charges, by forces and Berry phases, and HSE06 perturbation theory for the electronic permittivity, at 0 K, in its magnetic order", "program": "dft", "known_error": "In our tests of this method on magnetic insulators in which HSE06 gave a value, most of them with a U, the electronic permittivity was typically 5% from the measured one (12 crystals, whose mean errors reached 10%), and the static one typically 7% (15, many measured at room temperature, whose mean errors reached 21%)."}, "notes": ["Perturbation theory here doesn't take r²SCAN with spin, so the electronic permittivity is HSE06's, on the same structure.", "The indices and the reflectance, at normal incidence, hold well below the gap and above the vibrations, and the polarisability is by Clausius and Mossotti's relation. A single permittivity is a mean over directions, and the single index and the reflectance follow from the mean electronic permittivity. The principal indices are listed lowest first, and the birefringence is their spread.", "Tensors have x along a and y in the plane of a and b, and a Born tensor is that of the atom at its site's listed position, with a row for each direction of the field. An element's sites are numbered in the structure's order.", "The listed frequencies are harmonic, at Γ and transverse, with each degenerate set given once. Stability away from Γ wasn't calculated.", "The static permittivity is for a cell that keeps its shape, so it leaves out any part from a piezoelectric strain.", "The remaining notes are on the crystal's structure and ground state.", "In our tests on five chlorides and bromides, the gap in r²SCAN with a U was up to 1.5 eV too narrow. We have tested no fluoride, whose gap may be several eV too narrow.", "r²SCAN+U can choose the wrong magnetic order, or give one to a crystal that really has none."], "caution": "Some of these results are doubtful; see the notes after them.", "structure": {"cell": {"a": 5.074, "b": 5.117, "c": 5.288, "alpha": 90.78, "beta": 118.18, "gamma": 119.25}, "sites": [["V", "1a", 0, 0, 0], ["V", "1a", 0.0074, 0.4849, 0.4764], ["O", "1a", 0.0715, 0.3343, 0.2515], ["F", "1a", 0.1135, 0.2533, 0.7576], ["F", "1a", 0.4945, 0.1392, 0.2604], ["F", "1a", 0.4975, 0.8523, 0.7411], ["F", "1a", 0.8842, 0.7421, 0.2429], ["F", "1a", 0.9048, 0.6435, 0.7401]], "relaxed_in": "r²SCAN+U (U = 1 eV on V)", "starting_structure": "a calculated one from the Materials Project"}, "values": {"static_permittivity": 7.32, "electronic_permittivity": 3.05, "ionic_permittivity": 4.26, "refractive_index": 1.75, "principal_refractive_indices": [1.614, 1.624, 1.978], "birefringence": 0.363, "reflectance_below_the_gap": 0.074, "electronic_polarisability_Å3_per_formula_unit": 9.71, "static_permittivity_tensor": [[7.16, 0.06, -0.53], [0.06, 6.82, -0.07], [-0.53, -0.07, 7.97]], "electronic_permittivity_tensor": [[3.25, -0.33, -0.56], [-0.33, 2.78, 0.28], [-0.56, 0.28, 3.13]], "born_charges_e": [{"site": "V1", "mean": 3.53, "tensor": [[3.5, 0.28, 0.5], [0.87, 3.38, -0.31], [0.34, -0.83, 3.7]]}, {"site": "V2", "mean": 4.04, "tensor": [[4.11, 0.49, -0.3], [-0.55, 3.81, 0.11], [-0.27, -0.02, 4.19]]}, {"site": "O", "mean": -1.06, "tensor": [[-1.36, -0.06, 0.5], [0.21, -0.65, -0.11], [0.57, 0.02, -1.17]]}, {"site": "F1", "mean": -1.31, "tensor": [[-0.64, -0.87, 0.56], [-0.1, -1.46, 0.7], [0.11, 1.78, -1.84]]}, {"site": "F2", "mean": -1.22, "tensor": [[-2.33, -0.86, -1.51], [-0.23, -0.69, -0.09], [-0.24, -0.1, -0.65]]}, {"site": "F3", "mean": -1.27, "tensor": [[-0.79, -0.22, -0.25], [-0.92, -1.06, -0.85], [-1.49, -0.75, -1.95]]}, {"site": "F4", "mean": -1.22, "tensor": [[-0.59, 0.78, -0.55], [-0.02, -2.32, 1.17], [-0.07, 0.3, -0.74]]}, {"site": "F5", "mean": -1.48, "tensor": [[-1.9, 0.46, 1.04], [0.74, -1.01, -0.62], [1.06, -0.41, -1.54]]}], "infrared_active_frequencies_cm-1": [108, 115, 191, 197, 199, 236, 255, 267, 280, 300, 338, 348, 369, 411, 416, 427, 478, 500, 502, 534, 831], "permittivity_that_each_adds": [0.08, 0.1, 0.06, 0.08, 0.08, 0.06, 0.24, 0.42, 0.42, 0.06, 0.04, 0.21, 0.09, 0.07, 0.14, 0.03, 0.11, 0.58, 0.58, 0.75, 0.06], "other_optical_frequencies_cm-1": [], "highest_polar_longitudinal_frequency_cm-1": 866}, "ground_state": {"method": "r²SCAN+U", "program": "dft", "energy_above_hull_meV_per_atom": 2, "magnetic_order": "ferromagnetic"}, "notes_on_the_results": {"notes": ["Of the 4.26 that the ions add to the mean permittivity, 0.75 comes from the vibration at 534 cm⁻¹ (kinetic energy 90% F), 0.58 from that at 502 cm⁻¹ (79% F and 17% V) and 0.58 from that at 500 cm⁻¹ (81% F and 17% V). The lowest vibration that adds 0.1 or more is at 115 cm⁻¹ (87% F and 12% O), and adds 0.10. The polar vibrations' mean frequency, weighted by what each adds and taken over inverse squares, is 316 cm⁻¹. That leaves out those under 115 cm⁻¹, which together add only 0.08.", "The lowest optical vibration's kinetic energy is 90% F, and the highest one's 77% O and 21% V.", "Where the gap without exact exchange is narrow or closed, as it is here, HSE06's electronic permittivity can be far off.", "For comparison, the crystal was relaxed again and calculated wholly in PBEsol, with a U of 2.4 eV on V. Its volume there is 2.8% larger. Its gap on the k-mesh is then 1.30 eV. That gives a mean electronic permittivity of 4.10 and a static one of 8.59, with the lowest vibration at 86 cm⁻¹. That relaxation, and any run in PBEsol with phonons or Berry phases, count in this record's times, but not in its values."]}, "run_times": {"this_property": ["r²SCAN+U finite-difference Γ-point phonons with their ground state (8 atoms, 6×6×6 k-mesh, spin-polarised): 19 min on 16 vCPUs (AMD EPYC).", "r²SCAN+U single point with Berry-phase polarisation, 49 runs (8 atoms, 448 k-points, spin-polarised): 19 to 36 s each on 16 vCPUs (AMD EPYC), summing to 23 min.", "HSE06 single point (8 atoms, 100 k-points, spin-polarised): 6.7 min on 16 vCPUs (AMD EPYC).", "HSE06 DFPT permittivity and Born charges with their ground state (8 atoms, 100 k-points, further k-points of its own for the field's response, spin-polarised): 3.3 min on 32 vCPUs (AMD EPYC).", "PBEsol+U single point, 4 runs (8 atoms, spin-polarised): from 8 s (48 k-points, light settings) to 22 s (5×5×5 k-mesh) on 4 vCPUs (AMD EPYC), summing to 57 s.", "PBEsol+U search for the lowest filling of the orbitals, 2 runs (8 atoms, 3×3×3 k-mesh, spin-polarised, light settings): 7 to 23 s each on 4 vCPUs (AMD EPYC).", "PBEsol+U relaxation, 2 runs (8 atoms, spin-polarised): 17 s (5×5×5 k-mesh, 8 steps) and 23 s (7×7×7 k-mesh, 2 steps) on 16 vCPUs (AMD EPYC).", "PBEsol+U single point with band energies, 2 runs (8 atoms, 7×7×7 k-mesh, spin-polarised): 12 s (bands at 29 k-points) and 17 s (bands at 262 k-points) on 16 vCPUs (AMD EPYC).", "PBEsol+U DFPT Γ-point phonons, permittivity and Born charges with their ground state (8 atoms, 6×6×6 k-mesh, 6×6×6 k-mesh for the field's response in a reduced basis, 640-point k-mesh for the sum of the electric susceptibility, spin-polarised): 7.9 min on 16 vCPUs (AMD EPYC).", "Together these used 17 vCPU-hours."]}}